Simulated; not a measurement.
{"molecule": "MoCp(CO)", "what": "How carbonyl(cyclopentadienyl)molybdenum ionises, takes up an electron and breaks into ions, in the gas", "formula": "C6H5MoO", "ligands": {"Cp": "cyclopentadienyl", "CO": "carbonyl"}, "about": "Each species is calculated as one molecule in vacuum, in its lowest form found. Molecules are chosen to fill series, and some have never been made.", "series": ["The ions of MCp(CO), in the gas", "The ions of Mo(CO)X, in the gas", "The ions of MoCp(CO)ₙ, in the gas", "Ions by the loss of Cp from MCp(CO), in the gas", "Ions by the loss of X from Mo(CO)X, in the gas", "Ions by the loss of Cp from MoCp(CO)ₙ, in the gas", "Ions by the loss of CO from MCp(CO), in the gas", "Ions by the loss of CO from Mo(CO)X, in the gas", "Ions by the loss of CO from MoCp(CO)ₙ, in the gas"], "method": {"program": "PySCF 2.15.1, with density fitting. Our own code converges most of its orbitals, by direct minimisation, moves the atoms, and does some of its sums in a faster order.", "structures": "Relaxed in ωB97X-D3(BJ) and def2-TZVP (def2-SVP on C and H past 12 atoms), with core potentials beyond Kr, and with diffuse s and p functions for an anion. Differences of its forces gave the harmonic vibrations. Hirshfeld's charges and spins rest on spherical, spin-restricted Hartree–Fock atoms in their ground configurations, with fractional fillings.", "search": "A neutral's shapes, conformers and spins were searched with the learned potential OrbMol-v2, and then with DFT. Each ion was relaxed in its likely spins, first in def2-SVP, from the neutral's structure, from forms that the potential proposed and, with up to 8 atoms, from stretched and bent ones. It's the lowest form that any start reached, even if its bonds changed. Other isomers weren't searched for, and may lie lower.", "energies": "Differences of single points on those structures, with all electrons and scalar relativity (X2C), in x2c-TZVPPall with diffuse s, p and d functions (on H, x2c-TZVPall with a diffuse s). Each electronic state is the lowest found in ωB97X-D3(BJ), and the other methods start from it. Open shells are unrestricted, and so is a singlet where that was found to lower it. The main method is ωB97M-V, whose VV10 term is added after convergence, and B2GP-PLYP is a double hybrid. Each species has the spin that is lowest in ωB97M-V, unless all three other functionals put another lower. PBE0, and r²SCAN more so, tend to spread a hole or an extra electron too widely, which makes such ions too stable. An anion counts only if it holds its electron, in ωB97M-V and at its own structure, since the energy of one that doesn't depends on the basis.", "CCSD(T)": "On BHandHLYP's determinant of the same state, in x2c-QZVPPall with diffuse s to f functions (on H, x2c-TZVPPall with diffuse s and p). The empty orbitals are cut to the natural ones with fillings over about 10⁻⁴, and MP2 adds the rest. The valence is correlated, with the outer core of groups 1 to 12 and the filled d shell of groups 13 and 14. It isn't extrapolated to a complete basis.", "shared_terms": "Every method's value includes the same spin–orbit shift, from two-component X2C with Boettger's screening, in a split-valence basis, with 30% exact and 70% non-collinear Slater exchange, whose spin part is scaled where a transition metal's spin would otherwise change. In tests that scaling itself lowered a state by up to 0.14 eV (2% of an ionisation energy), and which states had it isn't recorded. The shift can also miss much of a degenerate level's lowering, which matters most in small radicals of heavy metals. Adiabatic values and thresholds are for 0 K, with the same unscaled zero-point energies. Vertical ones have none. An affinity is positive where the anion lies below the neutral.", "neutrals_whose_search_was_refined_in_PBE0-D3(BJ)_in_dft": ["Cp", "CO"]}, "checks_against_measurements": ["On 24 measured vertical ionisation energies of transition metals' compounds (d⁰ and d¹⁰ halides and oxides, metallocenes and two carbonyls), ωB97M-V is off by a mean of 0.22 eV (2.3%), which passes the limit of 5% that was set beforehand, as do its trends. Its mean signed error is -0.7%, and its largest is 0.64 eV. Its differences between related molecules are 32% off, and 27 of the 30 that are clearly not zero have the right sign. The other methods' mean errors are PBE0-D3(BJ) 3.5% on 24, r²SCAN-D4 4.2% on 24, B2GP-PLYP-D3(BJ) 4.2% on 24, CCSD(T) 1.6% on 16.", "On 23 measured adiabatic ionisation energies of transition metals' compounds (small oxides, carbonyls, Cp compounds and three monofluorides), ωB97M-V is off by a mean of 0.22 eV (2.9%), which passes the limit of 5% that was set beforehand, as do its trends. Its mean signed error is -1.8%, and its largest is 0.68 eV. Its differences between related molecules are 16% off, and 37 of the 38 that are clearly not zero have the right sign. The other methods' mean errors are PBE0-D3(BJ) 2.4% on 23, r²SCAN-D4 2.7% on 23, B2GP-PLYP-D3(BJ) 7.1% on 23, CCSD(T) 1.7% on 14.", "On 36 measured adiabatic electron affinities of transition metals' compounds (mostly oxides and carbonyls, with only two halides), ωB97M-V is off by a mean of 0.20 eV (9.8%), which passes the limit of 12% that was set beforehand, as do its trends. Its mean signed error is -5.6%, and its largest is 0.82 eV. Its differences between related molecules are 32% off, and 71 of the 72 that are clearly not zero have the right sign. The other methods' mean errors are PBE0-D3(BJ) 9.5% on 36, r²SCAN-D4 10.7% on 36, B2GP-PLYP-D3(BJ) 18.5% on 36, CCSD(T) 4.9% on 30.", "On 14 measured vertical detachment energies (two thirds of them of metal halides' closed-shell anions), ωB97M-V is off by a mean of 0.13 eV (2.7%), but that is too few to judge. It gave no value for 1 more. Its mean signed error is -2.0%, and its largest is 0.22 eV. Its differences between related molecules are 17% off, and 5 of the 5 that are clearly not zero have the right sign. The other methods' mean errors are PBE0-D3(BJ) 11.1% on 14, r²SCAN-D4 15.0% on 14, B2GP-PLYP-D3(BJ) 5.4% on 14, CCSD(T) 1.2% on 14.", "On 16 measured thresholds of dissociative ionisation (of halomethanes, three hydrides and three carbonyls), ωB97M-V is off by a mean of 0.25 eV (2.1%), which passes the limit of 3% that was set beforehand, as do its trends. It had no case like this one, so this counts as unchecked.", "Vertical affinities and the other thresholds have no check of their own."], "check_of_the_search": "120 of these molecules, of up to 25 atoms, were drawn at random and calculated again from other starts, with twice the search. Of 63 main-group ones, 59 kept their ionisation energies and adiabatic affinity within 0.05 eV (about 0.5% of an ionisation energy), and in 1 a value changed by over 0.2 eV or only one search found the ion. Of 57 with a transition metal, 54 kept their ionisation energies and adiabatic affinity within 0.05 eV (about 0.5% of an ionisation energy), and in none a value changed by over 0.2 eV or only one search found the ion.", "check_in_a_second_code": "Psi4 1.11 repeated ωB97M-V's single points for 56 small molecules drawn at random, from its own first guess and with no search for the electronic state. Of 99 adiabatic ionisation energies and affinities, 88 agree within 0.02 eV (about 0.2% of an ionisation energy, or 1% of an affinity), and 9 differ by over 0.1 eV. In 8 of those Psi4's total energies are the higher, as they would be if it stopped in a higher state. The median difference is 0.3 meV. ", "doubts": ["Some of these results are doubtful; see the notes after them."], "ionisation": {"vertical_ionisation_energy": {"eV": {"ωB97M-V": 6.58, "PBE0-D3(BJ)": 6.58, "r²SCAN-D4": 6.57, "B2GP-PLYP-D3(BJ)": 6.66, "CCSD(T)": 6.69}, "agreement": "They agree on its sign, and span 0.12 eV (2% of ωB97M-V's).", "of_which_eV": {"spin–orbit": 0.01}}, "adiabatic_ionisation_energy": {"eV": {"ωB97M-V": 6.35, "PBE0-D3(BJ)": 6.41, "r²SCAN-D4": 6.45, "B2GP-PLYP-D3(BJ)": 6.48, "CCSD(T)": 6.5}, "agreement": "They agree on its sign, and span 0.15 eV (2% of ωB97M-V's).", "of_which_eV": {"zero-point": 0.01, "spin–orbit": 0.01}}, "the_ion's_relaxation_from_the_neutral's_structure_in_ωB97M-V_eV": -0.24, "the_orbital_that_is_emptied_in_ωB97M-V": {"percent_on": {"Mo 4d": 72, "C 2p": 14, "O 2p": 10}, "rms_radius_Å": 1.7, "without_that_electron_it_is_a": "triplet"}}, "attachment": {"vertical_electron_affinity": {"eV": {"ωB97M-V": 0.51, "PBE0-D3(BJ)": 0.66, "r²SCAN-D4": 0.74, "B2GP-PLYP-D3(BJ)": 0.69, "CCSD(T)": 0.72}, "agreement": "They agree on its sign, and span 0.23 eV (45% of ωB97M-V's).", "of_which_eV": {"spin–orbit": 0.0}}, "adiabatic_electron_affinity": {"eV": {"ωB97M-V": 0.77, "PBE0-D3(BJ)": 0.77, "r²SCAN-D4": 0.9, "B2GP-PLYP-D3(BJ)": 0.64, "CCSD(T)": 0.8}, "agreement": "They agree on its sign, and span 0.26 eV (34% of ωB97M-V's).", "of_which_eV": {"zero-point": 0.06, "spin–orbit": -0.01}}, "anion's_vertical_detachment_energy": {"eV": {"ωB97M-V": 1.19, "PBE0-D3(BJ)": 1.16, "r²SCAN-D4": 1.21, "B2GP-PLYP-D3(BJ)": 1.31, "CCSD(T)": 1.3}, "agreement": "They agree on its sign, and span 0.15 eV (13% of ωB97M-V's).", "of_which_eV": {"spin–orbit": 0.0}}, "the_ion's_relaxation_from_the_neutral's_structure_in_ωB97M-V_eV": -0.21, "the_extra_electron's_orbital_in_the_relaxed_anion_in_ωB97M-V": {"percent_on": {"Mo 4d": 62, "C 2p": 15, "O 2p": 11, "Mo 5s": 8}, "rms_radius_Å": 1.7, "without_that_electron_it_is_a": "sextet"}}, "breaking": {"a_threshold_is": "The least energy that an electron has to bring, for two parts at rest in their lowest forms. An ion can appear later than that, since no barrier or rate of breaking is calculated, and attachment happens only at the molecule's resonances, which aren't calculated either. A negative threshold means that the step gives out energy. To break a bond into neutrals or an ion pair, an electron usually has to excite the molecule first, which can take several eV more than the energy given. Only the breaks that are listed were calculated, and another, such as one within a ligand or the loss of H2 or HX, may need less.", "breaks": [{"parts": [{"species": "Mo(CO)", "name": "carbonylmolybdenum", "spins": {"Mo(CO)": "quintet", "Mo(CO)⁺": "sextet", "Mo(CO)⁻": "quartet"}, "in_ωB97M-V_eV": {"adiabatic ionisation energy": 6.13, "adiabatic electron affinity": 0.87}}, {"species": "Cp", "name": "cyclopentadienyl radical", "spins": {"Cp": "doublet", "Cp⁺": "triplet", "Cp⁻": "singlet"}, "in_ωB97M-V_eV": {"adiabatic ionisation energy": 8.32, "adiabatic electron affinity": 1.78}}], "thresholds": [{"bond dissociation energy at 0 K": "MoCp(CO) → Mo(CO) + Cp", "eV": {"ωB97M-V": 4.14, "PBE0-D3(BJ)": 3.98, "r²SCAN-D4": 3.84, "B2GP-PLYP-D3(BJ)": 4.57, "CCSD(T)": 4.33}, "agreement": "They agree on its sign, and span 0.73 eV (18% of ωB97M-V's).", "of_which_eV": {"zero-point": -0.19, "spin–orbit": 0.01}}, {"dissociative ionisation": "e⁻ + MoCp(CO) → Mo(CO)⁺ + Cp + 2 e⁻", "eV": {"ωB97M-V": 10.26, "PBE0-D3(BJ)": 10.44, "r²SCAN-D4": 10.48, "B2GP-PLYP-D3(BJ)": 10.78, "CCSD(T)": 10.61}, "agreement": "They agree on its sign, and span 0.52 eV (5% of ωB97M-V's).", "of_which_eV": {"zero-point": -0.2, "spin–orbit": 0.02}, "dissociation_energy_of_MoCp(CO)⁺_into_these_in_ωB97M-V_eV": 3.91}, {"dissociative ionisation": "e⁻ + MoCp(CO) → Mo(CO) + Cp⁺ + 2 e⁻", "eV": {"ωB97M-V": 12.45, "PBE0-D3(BJ)": 12.22, "r²SCAN-D4": 12.04, "B2GP-PLYP-D3(BJ)": 12.75, "CCSD(T)": 12.72}, "agreement": "They agree on its sign, and span 0.71 eV (6% of ωB97M-V's).", "of_which_eV": {"zero-point": -0.11, "spin–orbit": 0.01}, "dissociation_energy_of_MoCp(CO)⁺_into_these_in_ωB97M-V_eV": 6.1}, {"dissociative attachment": "e⁻ + MoCp(CO) → Mo(CO)⁻ + Cp", "eV": {"ωB97M-V": 3.26, "PBE0-D3(BJ)": 3.24, "r²SCAN-D4": 3.08, "B2GP-PLYP-D3(BJ)": 3.79, "CCSD(T)": 3.3}, "agreement": "They agree on its sign, and span 0.71 eV (22% of ωB97M-V's).", "of_which_eV": {"zero-point": -0.2, "spin–orbit": 0.01}, "dissociation_energy_of_MoCp(CO)⁻_into_these_in_ωB97M-V_eV": 4.03}, {"dissociative attachment": "e⁻ + MoCp(CO) → Mo(CO) + Cp⁻", "eV": {"ωB97M-V": 2.35, "PBE0-D3(BJ)": 2.25, "r²SCAN-D4": 2.15, "B2GP-PLYP-D3(BJ)": 2.73, "CCSD(T)": 2.52}, "agreement": "They agree on its sign, and span 0.58 eV (25% of ωB97M-V's).", "of_which_eV": {"zero-point": -0.19, "spin–orbit": 0.01}, "dissociation_energy_of_MoCp(CO)⁻_into_these_in_ωB97M-V_eV": 3.12}, {"ion pair": "e⁻ + MoCp(CO) → Mo(CO)⁺ + Cp⁻ + e⁻", "eV": {"ωB97M-V": 8.48, "PBE0-D3(BJ)": 8.71, "r²SCAN-D4": 8.79, "B2GP-PLYP-D3(BJ)": 8.95, "CCSD(T)": 8.8}, "agreement": "They agree on its sign, and span 0.47 eV (6% of ωB97M-V's).", "of_which_eV": {"zero-point": -0.2, "spin–orbit": 0.02}}]}, {"parts": [{"species": "MoCp", "name": "(cyclopentadienyl)molybdenum", "spins": {"MoCp": "sextet", "MoCp⁺": "triplet", "MoCp⁻": "septet"}, "in_ωB97M-V_eV": {"adiabatic ionisation energy": 5.75, "adiabatic electron affinity": 0.94}}, {"species": "CO", "name": "carbon monoxide", "spins": {"CO": "singlet", "CO⁺": "doublet"}, "in_ωB97M-V_eV": {"adiabatic ionisation energy": 14.21}, "notes": ["No form of CO⁻ was found that holds its electron and lies less than 1 eV above CO, in ωB97X-D3(BJ) and without zero-point energy."]}], "thresholds": [{"bond dissociation energy at 0 K": "MoCp(CO) → MoCp + CO", "eV": {"ωB97M-V": 2.04, "PBE0-D3(BJ)": 2.35, "r²SCAN-D4": 2.39, "B2GP-PLYP-D3(BJ)": 2.52, "CCSD(T)": 2.28}, "agreement": "They agree on its sign, and span 0.48 eV (24% of ωB97M-V's).", "of_which_eV": {"zero-point": -0.14, "spin–orbit": 0.0}}, {"dissociative ionisation": "e⁻ + MoCp(CO) → MoCp⁺ + CO + 2 e⁻", "eV": {"ωB97M-V": 7.79, "PBE0-D3(BJ)": 8.14, "r²SCAN-D4": 8.32, "B2GP-PLYP-D3(BJ)": 8.15, "CCSD(T)": 8.04}, "agreement": "They agree on its sign, and span 0.53 eV (7% of ωB97M-V's).", "of_which_eV": {"zero-point": -0.11, "spin–orbit": 0.0}, "dissociation_energy_of_MoCp(CO)⁺_into_these_in_ωB97M-V_eV": 1.43}, {"dissociative ionisation": "e⁻ + MoCp(CO) → MoCp + CO⁺ + 2 e⁻", "eV": {"ωB97M-V": 16.25, "PBE0-D3(BJ)": 16.32, "r²SCAN-D4": 16.22, "B2GP-PLYP-D3(BJ)": 16.54, "CCSD(T)": 16.27}, "agreement": "They agree on its sign, and span 0.32 eV (2% of ωB97M-V's).", "of_which_eV": {"zero-point": -0.13, "spin–orbit": 0.0}, "dissociation_energy_of_MoCp(CO)⁺_into_these_in_ωB97M-V_eV": 9.9}, {"dissociative attachment": "e⁻ + MoCp(CO) → MoCp⁻ + CO", "eV": {"ωB97M-V": 1.09, "PBE0-D3(BJ)": 1.38, "r²SCAN-D4": 1.33, "B2GP-PLYP-D3(BJ)": 1.57, "CCSD(T)": 1.16}, "agreement": "They agree on its sign, and span 0.48 eV (44% of ωB97M-V's).", "of_which_eV": {"zero-point": -0.16, "spin–orbit": 0.02}, "dissociation_energy_of_MoCp(CO)⁻_into_these_in_ωB97M-V_eV": 1.86}, {"ion pair": "e⁻ + MoCp(CO) → MoCp⁻ + CO⁺ + e⁻", "eV": {"ωB97M-V": 15.31, "PBE0-D3(BJ)": 15.36, "r²SCAN-D4": 15.16, "B2GP-PLYP-D3(BJ)": 15.59, "CCSD(T)": 15.15}, "agreement": "They agree on its sign, and span 0.44 eV (3% of ωB97M-V's).", "of_which_eV": {"zero-point": -0.15, "spin–orbit": 0.02}}]}], "notes": ["In ωB97M-V the lowest dissociative ionisation here is e⁻ + MoCp(CO) → MoCp⁺ + CO + 2 e⁻, at 7.79 eV. It's the lowest in the other methods too.", "In ωB97M-V the lowest dissociative attachment here is e⁻ + MoCp(CO) → MoCp⁻ + CO, at 1.09 eV. It's the lowest in the other methods too."]}, "structures": [{"species": "MoCp(CO)", "spin": "doublet", "⟨S²⟩_in_ωB97M-V": 0.76, "spins_relaxed": ["doublet", "quartet", "sextet"], "electronic_energies_of_other_low_spins_over_this_one_eV": {"sextet": {"ωB97M-V": 0.1, "PBE0-D3(BJ)": 0.05, "r²SCAN-D4": 0.0, "B2GP-PLYP-D3(BJ)": 0.35}, "quartet": {"ωB97M-V": 0.25, "PBE0-D3(BJ)": 0.28, "r²SCAN-D4": 0.28, "B2GP-PLYP-D3(BJ)": 0.45}}, "starts_relaxed": {"by the learned potential": 126, "by DFT": 4}, "in_ωB97X-D3(BJ)": {"parts": [{"part": "Mo", "count": 1, "Hirshfeld_charge_e": 0.4, "Hirshfeld_spin": 0.92}, {"part": "Cp", "count": 1, "distances_Å": {"Mo–C": [2.199, 2.199, 2.264, 2.265, 2.343]}, "Hirshfeld_charge_e": -0.13, "Hirshfeld_spin": 0.12}, {"part": "CO", "count": 1, "distances_Å": {"Mo–C": 1.936}, "Hirshfeld_charge_e": -0.27, "Hirshfeld_spin": -0.03}], "angles_degrees": {"C–Mo–Cp": [120]}, "zero_point_energy_eV": 2.528, "atoms_Å": "Mo 0.000 0.000 0.000; C 0.589 0.341 -2.091; C -0.347 1.376 -1.764; C 0.209 2.209 -0.753; C 1.480 1.664 -0.413; C 1.740 0.522 -1.240; H 0.489 -0.394 -2.888; H -1.326 1.511 -2.228; H -0.252 3.095 -0.317; H 2.156 2.060 0.346; H 2.664 -0.052 -1.278; C 0.401 -1.888 -0.150; O 0.772 -2.954 -0.432"}}, {"species": "MoCp(CO)⁺", "spin": "triplet", "⟨S²⟩_in_ωB97M-V": 2.02, "spins_relaxed": ["singlet", "triplet", "quintet"], "electronic_energies_of_other_low_spins_over_this_one_eV": {"singlet": {"ωB97M-V": 0.2, "PBE0-D3(BJ)": 0.26, "r²SCAN-D4": 0.28, "B2GP-PLYP-D3(BJ)": 0.24, "note": "This is a mixture of spins (⟨S²⟩ is 0.88 in ωB97M-V), so the pure singlet's gap may differ much. It's probably about twice as large."}, "quintet": {"ωB97M-V": 0.32, "PBE0-D3(BJ)": 0.35, "r²SCAN-D4": 0.38, "B2GP-PLYP-D3(BJ)": 0.48}}, "starts_relaxed": {"by the learned potential": 60, "by DFT": 7}, "in_ωB97X-D3(BJ)": {"parts": [{"part": "Mo", "count": 1, "Hirshfeld_charge_e": 0.68, "Hirshfeld_spin": 1.74}, {"part": "Cp", "count": 1, "distances_Å": {"Mo–C": [2.188, 2.188, 2.253, 2.253, 2.32]}, "Hirshfeld_charge_e": 0.26, "Hirshfeld_spin": 0.15}, {"part": "CO", "count": 1, "distances_Å": {"Mo–C": 2.058}, "Hirshfeld_charge_e": 0.06, "Hirshfeld_spin": 0.12}], "angles_degrees": {"C–Mo–Cp": [114]}, "zero_point_energy_eV": 2.537, "atoms_Å": "Mo 0.000 0.000 0.000; C 1.411 1.658 -0.580; C 1.395 0.620 -1.567; C 0.056 0.566 -2.113; C -0.716 1.572 -1.446; C 0.123 2.256 -0.526; H 2.271 1.936 0.033; H 2.255 0.038 -1.898; H -0.286 -0.065 -2.933; H -1.775 1.774 -1.616; H -0.181 3.065 0.141; C 0.343 -1.916 -0.669; O 0.592 -2.888 -1.196"}}, {"species": "MoCp(CO)⁻", "spin": "quintet", "⟨S²⟩_in_ωB97M-V": 6.02, "spins_relaxed": ["singlet", "triplet", "quintet", "septet"], "electronic_energies_of_other_low_spins_over_this_one_eV": {"triplet": {"ωB97M-V": 0.13, "PBE0-D3(BJ)": 0.03, "r²SCAN-D4": 0.03, "B2GP-PLYP-D3(BJ)": 0.0}, "singlet": {"ωB97M-V": 0.15, "PBE0-D3(BJ)": 0.1, "r²SCAN-D4": 0.13, "B2GP-PLYP-D3(BJ)": -0.1, "note": "This is a mixture of spins (⟨S²⟩ is 0.78 in ωB97M-V), so the pure singlet's gap may differ much."}}, "starts_relaxed": {"by the learned potential": 80, "by DFT": 7}, "in_ωB97X-D3(BJ)": {"parts": [{"part": "Mo", "count": 1, "Hirshfeld_charge_e": 0.02, "Hirshfeld_spin": 3.16}, {"part": "Cp", "count": 1, "distances_Å": {"Mo–C": [2.429, 2.43, 2.433, 2.443, 2.444]}, "Hirshfeld_charge_e": -0.5, "Hirshfeld_spin": 0.36}, {"part": "CO", "count": 1, "distances_Å": {"Mo–C": 1.938}, "Hirshfeld_charge_e": -0.51, "Hirshfeld_spin": 0.48}], "angles_degrees": {"C–Mo–Cp": [154]}, "zero_point_energy_eV": 2.463, "atoms_Å": "Mo 0.000 0.000 0.000; C -1.214 0.684 -1.991; C -2.186 0.294 -1.026; C -2.104 1.213 0.058; C -1.093 2.172 -0.240; C -0.542 1.844 -1.509; H -1.018 0.181 -2.940; H -2.877 -0.545 -1.110; H -2.714 1.190 0.962; H -0.796 3.011 0.391; H 0.253 2.386 -2.022; C 0.663 -1.681 0.701; O 1.111 -2.686 1.146"}}], "notes_on_the_results": {"doubts": ["CCSD(T) is unsure, since its triples move it by 0.97 eV for e⁻ + MoCp(CO) → Mo(CO)⁺ + Cp + 2 e⁻ (and over 0.6 eV for 7 more thresholds).", "The sextet of MoCp(CO) lies too close to its doublet to be sure of its spin.", "In the reference determinant of B2GP-PLYP-D3(BJ), MoCp(CO) is a mixture of spins (⟨S²⟩ is 0.91, against 0.75 for a pure doublet), which makes B2GP-PLYP-D3(BJ) less sure.", "The triplet of MoCp(CO)⁻ lies too close to its quintet to be sure of its spin.", "The methods disagree on the spin of MoCp(CO)⁻: the singlet is lower in B2GP-PLYP-D3(BJ), by up to 0.10 eV. The relaxed MoCp(CO)⁻ is taken as the quintet in every method.", "The methods disagree on the spin of Mo(CO)⁻: the doublet is lower in B2GP-PLYP-D3(BJ), by up to 0.11 eV. The relaxed Mo(CO)⁻ is taken as the quartet in every method.", "In ωB97M-V, Mo(CO)⁻ is a mixture of spins (⟨S²⟩ is 4.20, against 3.75 for a pure quartet), and no energy is corrected for that.", "In B2GP-PLYP-D3(BJ) the vertical affinity is above the adiabatic one, by up to 0.10 eV in electronic energy, which a method's own lowest structures and states couldn't give. These are single points on ωB97X-D3(BJ)'s, so at least one of the two values is poor there."]}, "run_times": ["search over shapes, conformers and spins, with the learned potential OrbMol-v2, 3 runs (3 to 13 atoms): 14 to 114 s each on 4 vCPUs (AMD EPYC, Intel Xeon).", "ωB97X-D3(BJ) relaxations of a neutral species, with its vibrations, and its single points in four functionals and with spin–orbit coupling, and its ions at that structure, its Hartree–Fock orbitals and its dipole in small fields, in PySCF, 2 runs (11 to 13 atoms): 1,781 to 2,558 s each on 8 vCPUs (AMD EPYC).", "CCSD(T) in a quadruple-zeta basis, in PySCF, 6 runs (13 atoms): 1,847 to 9,104 s each on 32 vCPUs (AMD EPYC, Intel Xeon).", "search over the ions' shapes, conformers and spins, with the learned potential OrbMol-v2, 4 runs (3 to 13 atoms): 23 to 107 s each on 4 vCPUs (AMD EPYC, Intel Xeon).", "ωB97X-D3(BJ) relaxations of a cation, with its vibrations, and its single points in four functionals and with spin–orbit coupling, in PySCF, 2 runs (11 to 13 atoms): 1,416 to 1,625 s each on 8 vCPUs (AMD EPYC).", "ωB97X-D3(BJ) relaxations of an anion, with its vibrations, and its single points in four functionals and with spin–orbit coupling, in PySCF, 2 runs (11 to 13 atoms): 2,587 to 2,725 s each on 8 vCPUs (AMD EPYC).", "ωB97X-D3(BJ) relaxations of a neutral species, with its vibrations, and its single points in four functionals and with spin–orbit coupling, and its ions at that structure, its Hartree–Fock orbitals and its dipole in small fields, in PySCF, 3 runs (2 to 10 atoms): 21 to 643 s each on 4 vCPUs (AMD EPYC).", "CCSD(T) in a quadruple-zeta basis, in PySCF, 6 runs (3 to 10 atoms): 122 to 487 s each on 8 vCPUs (AMD EPYC, Intel Xeon).", "ωB97X-D3(BJ) relaxations of a cation, with its vibrations, and its single points in four functionals and with spin–orbit coupling, in PySCF, 3 runs (2 to 10 atoms): 26 to 537 s each on 4 vCPUs (AMD EPYC).", "ωB97X-D3(BJ) relaxations of an anion, with its vibrations, and its single points in four functionals and with spin–orbit coupling, in PySCF, 2 runs (3 to 10 atoms): 441 to 564 s each on 4 vCPUs (AMD EPYC).", "CCSD(T) in a quadruple-zeta basis, in PySCF, 6 runs (11 atoms): 1,171 to 2,274 s each on 16 vCPUs (AMD EPYC, Intel Xeon).", "CCSD(T) in a quadruple-zeta basis, in PySCF, 2 runs (2 atoms): 7 to 11 s each on 4 vCPUs (AMD EPYC).", "ωB97X-D3(BJ) relaxations of an anion, in PySCF (2 atoms): 14 s on 4 vCPUs (AMD EPYC)."]}